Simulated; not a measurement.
{"formula": "ZnIn2SnO6", "space_group": "R3", "property": "effective masses", "method": {"name": "r²SCAN without spin–orbit coupling or phonons, as the bare bands' conductivity masses, averaged over each edge's carriers at 300 K", "program": "The DFT code and BoltzTraP2 26.3.1", "known_error": "We have no test on bands as narrow as its holes', whose masses depend strongly on the functional, and whose real carriers often hop as small polarons, while in our tests the electrons' masses of 12 semiconductors were 8% off HSE06's."}, "notes": ["A carrier's mass is the harmonic mean over directions.", "The distance to the next band is the least at one k-point, among the states within 0.1 eV of the edge.", "Coordinates of k are in the reciprocal axes of the conventional cell.", "The remaining notes are on the crystal's structure and ground state.", "The gap of an oxide of Zn, Cd, In or tetravalent Sn in r²SCAN is often half the real one."], "values": {"electron_mass_mₑ": 0.21, "electron_masses_by_direction_mₑ": {"in the ab plane": 0.21, "along c": 0.21}, "electron_density_of_states_mass_mₑ": 0.21, "effective_density_of_conduction_states_at_300_K_per_cm3": 2.4e+18, "conduction_bottom_at": "Γ", "distance_to_the_next_conduction_band_eV": 4.13, "hole_mass_mₑ": 4.1, "hole_masses_by_direction_mₑ": {"in the ab plane": 3.8, "along c": 4.6}, "hole_density_of_states_mass_mₑ": 7.7, "effective_density_of_valence_states_at_300_K_per_cm3": 5.4e+20, "valence_top_at": "near k = (0, 0, 0.65)", "distance_to_the_next_valence_band_eV": 0.0}, "structure": {"cell": {"a": 5.398, "c": 14.326}, "sites": [["Zn", "3a", 0, 0, 0], ["In", "3a", 0, 0, 0.2199], ["In", "3a", 0, 0, 0.7235], ["Sn", "3a", 0, 0, 0.5121], ["O", "9b", 0.012, 0.7118, 0.6112], ["O", "9b", 0.0198, 0.3137, 0.1135]], "relaxed_in": "r²SCAN", "starting_structure": "a calculated one from the Alexandria database"}, "ground_state": {"method": "r²SCAN", "program": "dft", "energy_above_hull_meV_per_atom": 40, "magnetic_order": "none"}, "run_times": {"this_property": ["r²SCAN single point with band energies (10 atoms, 98 k-points, bands at 74 k-points): 15 s on 4 vCPUs (AMD EPYC).", "r²SCAN single point with band energies, 4 runs (10 atoms, 98 k-points): from 8 s (bands at 285 k-points) to 19 s (bands at 320 k-points) on 16 vCPUs (AMD EPYC), summing to 45 s.", "BoltzTraP2, band interpolation and Boltzmann transport (10 atoms, 5 bands, 587 irreducible k-points): 9 s on 4 vCPUs (Intel Xeon).", "Together these used 14 vCPU-minutes."]}}